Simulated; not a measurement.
{"formula": "TiO2", "space_group": "P4_2/mnm", "property": "point defect", "of": {"defect": "S on O's site"}, "method": {"name": "HSE06 supercell at one k-point, with the atoms relaxed from where r²SCAN left them after a search in PBEsol, and corrected for its size, with r²SCAN's changes of energy in a larger supercell of 192 atoms", "program": "VASP 6.6.1, with our DFT code for the band gap and the permittivities, and pydefect 0.10.1 for the correction", "known_error": "This sort of defect wasn't checked systematically, but donors' levels deeper than 0.1 eV were 0.3 eV from measured ones on average, and anion vacancies' 0.5 eV; those tests had no larger supercell and no relaxation in the hybrid."}, "notes": ["Charges from +4 to −2 were calculated, in a supercell of 78 atoms whose images lie 9.7 Å apart. There, at one mean-value k-point, away from Γ, VASP relaxed 30 defect structures with PBEsol, and then, with r²SCAN, the best at each charge that the defect held. A relaxation stops, often at its first step in the second functional, once it is predicted to gain under 4 meV more in the first or 8 meV in the second, and that gain is counted. One that runs out of steps may have up to 50 meV left. The size correction (after Kumagai and Oba) uses a static permittivity of over 200.", "No charge more positive than +4 was calculated, though it may reach one, so a level may be missing. An electron that might trap itself beside it wasn't sought. Only the nearest neighbours are listed, so longer bonds may be left out.", "In such a compound of Ti, HSE06's gap may be too wide as well as too narrow, and the levels' depths err with it.", "The remaining notes are on the crystal's structure and ground state.", "A real form can lie above another if it is made at high pressure or temperature. DFT can also misrank two forms, as r²SCAN puts rutile above anatase, and hcp Co above bcc.", "The gap in r²SCAN is typically 20 to 30% too narrow, by our tests."], "caution": "Some of these results are doubtful; see the notes after them.", "values": {"host_band_gap_eV": 3.4, "stable_charges": null, "transition_levels": [{"charges": "+4/0", "above_valence_band_eV": null, "below_conduction_band_eV": null}]}, "structure": {"cell": {"a": 4.597, "c": 2.954}, "sites": [["Ti", "2a", 0, 0, 0], ["O", "4f", 0.3046, 0.3046, 0]], "relaxed_in": "r²SCAN", "starting_structure": "a measured one from the Crystallography Open Database"}, "ground_state": {"method": "r²SCAN", "program": "our DFT code", "energy_above_hull_meV_per_atom": 14, "magnetic_order": "none"}, "notes_on_the_results": {"notes": ["VASP then relaxed the perfect cell and five of the defect's structures in HSE06, on the same lattice. The perfect cell's atoms moved by up to 0.01 Å, which gained 0.03 eV, and the defect's structures were given the same moves beforehand. The valence-band top is the perfect cell's highest level, moved by r²SCAN's step from its k-point to the true top. The gap of 3.40 eV is HSE06's by our DFT code on r²SCAN's structure, plus the 0.02 eV by which relaxing widened it at the cell's k-point.", "With r²SCAN, VASP also relaxed the states that are stable or nearly so in a larger supercell, of 192 atoms whose images lie 13.0 Å apart, and corrected them likewise. That changed their energies by +0.33 eV at +4, +0.29 eV at +3, +0.18 eV at +2, +0.05 eV at +1 and +0.01 eV at 0. HSE06 wasn't run in that cell, and its energies at those charges are given the same changes.", "As the Fermi level rises through the gap, the defect's charge seems to go from +4 to 0. (+4/0) isn't settled: at a charge of +3, its electron might trap itself in so polar a crystal, and no distortion that would trap it was calculated. Whatever that state's energy, the charges +4 and +2 cross 2.83 eV above the valence-band top and 0.57 eV below the conduction-band bottom. The charge of 0 may not be stable at all, since the state at a charge of +3 may lie lower. No negative state was found to be stable in the gap.", "Counting from the valence-band top, the study from r²SCAN's energies, in HSE06's gap of 3.38 eV on r²SCAN's structure, has (+4/0) unsettled at 2.14 eV.", "At a charge of 0, it has 3 Ti at 2.23 to 2.26 Å and 1 O at 2.69 Å, where O had 3 Ti at 1.94 to 1.99 Å and 1 O at 2.52 Å. At a charge of +4, it has 2 O at 1.56 Å, where O had 3 Ti at 1.94 to 1.99 Å, and lies 1.6 Å off the site, and one Ti atom has moved 1.6 Å away from the defect's site.", "The defect's own relaxation in HSE06 gained 0.09 eV at +4, 0.08 eV at +3, 0.06 eV at +2, 0.04 eV at +1 and 0.03 eV at 0.", "These further numbers aren't settled. By HSE06's own states, at +4, +3, +2, +1 and 0, (+4/0) lies 1.00 eV below the conduction-band bottom, and (+4/+3) lies 1.18 eV inside the conduction band.", "The remaining notes are on the crystal's structure and ground state.", "The crystal lies 14 meV per atom above another structure of this formula, a measured one (COD 7206075) in space group I4_1/amd."]}, "run_times": {"this_property": ["Our DFT code, r²SCAN single point (6 atoms, 144 k-points): 5 s on 4 vCPUs (AMD EPYC).", "Our DFT code, HSE06 single point with band energies (6 atoms, 200 k-points, bands at 3 k-points): 17 s on 16 vCPUs (AMD EPYC).", "Our DFT code, r²SCAN single point with band energies (6 atoms, 490 k-points, bands at 4 k-points): 9 s on 4 vCPUs (Intel Xeon).", "Our DFT code, r²SCAN DFPT Γ-point phonons, permittivity and Born charges with their ground state (6 atoms, 216 k-points, 216-point k-mesh for the density and further k-points of its own for the field's response): 23 s on 4 vCPUs (AMD EPYC).", "Our DFT code, r²SCAN DFPT Γ-point phonons with their ground state (6 atoms, 882 k-points): 14 s on 16 vCPUs (AMD EPYC).", "pydefect, finite-size charge corrections, 41 runs: 2 to 4 s each on 4 vCPUs, summing to 95 s.", "Its runs, timed or not, include those on the perfect crystal, and the semilocal search for the defect's structures."]}}